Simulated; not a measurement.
{"formula": "TlAlIrO6", "space_group": "P-31c", "property": "orbital make-up of the electronic states", "method": {"name": "r²SCAN, with Löwdin's projections of the states", "program": "our DFT code", "known_error": "In our tests on 61 crystals, our DFT code and VASP agreed within 0.05 eV on a centre and 1 point on a share nine times in ten, but another choice of orbitals often changes a share by 10 to 60% of itself, and typically moves a centre by 0.1 eV, or by 0.3 for an early metal's d and 0.7 for a metal's p."}, "notes": ["Our DFT code projects the states on free atoms' orbitals, made orthogonal by Löwdin's method, and our own script averages over energy, so counts and shares are approximate.", "A shell's centre is the mean energy of the middle 80% of its filled states, over all its element's atoms, and its marks are the means around their 10% and 90% points. Its count includes its share of the bonds, so a formally empty shell has one too.", "What a shell has below the lowest energy that is counted, as in the 2s bands of N, O and F, is left out, so its count can be short.", "Energies are from the valence-band top, and states are counted down to −12 eV, or −17 for Tl 6s. A shell may have gaps between its marks, so its centre is a mean and needn't be a level. Weight in a distant band can pull a mark far out, and the centre too.", "The shares of the highest filled and the lowest empty state are means over any states that are degenerate with them. Those within 0.3 eV can differ, since a flatter band nearby can outweigh that state.", "The rest of the states lies in shells that aren't named, such as most elements' outer s, or in no orbital, as between the atoms. Most metals' empty p shells aren't projected on, so their neighbours' counts and shares take in part of that weight.", "These states are calculated without spin–orbit coupling, which would split Ir 5d and Tl 6p.", "The remaining notes are on the crystal's structure and ground state.", "The magnetic orders were compared without spin–orbit coupling, which is strong on Ir, and can change which is lowest.", "r²SCAN can choose the wrong magnetic order, or give one to a crystal that really has none."], "caution": "The crystal's structure or ground state is in some doubt; see the notes after the results.", "values": {"filled_shells": {"Tl 6s": {"electrons_per_atom": 0.8, "centre_eV": -5.93, "lower_mark_eV": -7.8, "upper_mark_eV": -2.6}, "Tl 6p": {"electrons_per_atom": 0.7, "centre_eV": -4.11, "lower_mark_eV": -6.8, "upper_mark_eV": -1.6}, "Al 3p": {"electrons_per_atom": 0.6, "centre_eV": -4.58, "lower_mark_eV": -7.2, "upper_mark_eV": -1.8}, "Ir 5d": {"electrons_per_atom": 6.1, "centre_eV": -4.89, "lower_mark_eV": -7.2, "upper_mark_eV": -0.5}, "O 2p": {"electrons_per_atom": 4.9, "centre_eV": -3.34, "lower_mark_eV": -6.7, "upper_mark_eV": -1.1}}, "shares_within_0.3_eV_of_the_valence_band_top_percent": {"O 2p": 62, "Ir 5d": 33, "Tl 6s": 1, "Tl 6p": 1, "Al 3p": 1, "the rest": 3}, "shares_within_0.3_eV_of_the_conduction_band_bottom_percent": {"Ir 5d": 46, "O 2p": 44, "Tl 6s": 4, "Tl 6p": 2, "Al 3p": 1, "the rest": 4}, "shares_of_the_highest_filled_state_percent": {"O 2p": 63, "Ir 5d": 32, "Al 3p": 1, "Tl 6s": 1, "the rest": 3}, "shares_of_the_lowest_empty_state_percent": {"Ir 5d": 45, "O 2p": 42, "Tl 6s": 6, "Tl 6p": 1, "Al 3p": 1, "the rest": 4}}, "structure": {"cell": {"a": 5.042, "c": 9.408}, "sites": [["Tl", "2b", 0, 0, 0], ["Al", "2c", "1/3", "2/3", 0.25], ["Ir", "2d", "2/3", "1/3", 0.25], ["O", "12i", 0.0045, 0.3698, 0.1402]], "relaxed_in": "r²SCAN", "starting_structure": "a calculated one from the Alexandria database"}, "ground_state": {"method": "r²SCAN", "program": "our DFT code", "energy_above_hull_meV_per_atom": 62, "magnetic_order": "antiferromagnetic", "kind_of_order_is_decided_in_this_method": false}, "notes_on_the_results": {"notes": ["The remaining notes are on the crystal's structure and ground state.", "The magnetic order is undecided, since the states that were compared may fill their orbitals differently.", "The ground state's band edges weren't searched for again with spin–orbit coupling, so its gap with that may be too wide.", "Without a U, the gap in r²SCAN of a compound with moments on an open d shell can be several times too narrow."]}, "run_times": {"this_property": ["Our DFT code, r²SCAN single point with density of states (36 atoms, 72 k-points, 462-point k-mesh for the density of states, spin-polarised): 2.6 min on 16 vCPUs (Intel Xeon)."]}}